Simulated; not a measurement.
{"formula": "Tl3MnV2F9", "space_group": "P-3m1", "property": "magnetic ground state among collinear orders", "method": {"name": "r²SCAN+U (U = 1.7 eV on Mn and 1 eV on V)", "program": "dft", "known_error": "On oxides and halides with a U in our tests, it told rightly whether a magnet has a net moment or is an antiferromagnet in 158 of 184, missed measured ordered moments by 0.3 μB on average, and gave an order to 10 of 11 that really have none. Its competing phases and elements may have used any of our builds. Put on one zero, their energies agreed within 0.13 meV per atom in nine of ten, but about one magnetic run in fifty ended in another state."}, "notes": ["The moments are spins alone, and a site's is that within a sphere whose radius is about 0.4 of its atom's shortest bond.", "A label such as F2 counts that element's sites, in the structure's order.", "The values with spin–orbit coupling rest on a further run, with no atom moved and the spins started along c. All the others leave it out.", "In our tests on five chlorides and bromides, the gap in r²SCAN with a U was up to 1.5 eV too narrow. We have tested no fluoride, whose gap may be several eV too narrow.", "With spin–orbit coupling a gap in r²SCAN+U is usually too narrow, so it needn't be nearer the real one than the gap without."], "caution": "Some of these results are doubtful; see the notes after them.", "values": {"magnetic_order": "ferrimagnetic", "kind_of_order_is_decided_in_this_method": false, "net_moment_μB_per_formula_unit": 5.0, "magnetisation_T": 0.26, "site_moments_μB": {"Mn": 4.27, "V": [2.29, -2.29], "F2": [0.04, 0.01]}, "with_spin_orbit": {"sizes_of_spin_moments_μB": {"Mn": 4.27, "V": 2.28}, "net_spin_moment_μB_per_formula_unit": 5.0}, "without_it_on_the_same_k_points": {"sizes_of_spin_moments_μB": {"Mn": 4.27, "V": 2.28}, "net_spin_moment_μB_per_formula_unit": 5.0}, "list_of_orders": [{"order": "spins opposed in all of the V–V pairs at 4.20 Å and all of the Mn–V pairs at 4.21 Å", "energy_meV_per_magnetic_atom": -9.6}, {"order": "the ground state's order (spins opposed in all of the V–V pairs at 4.20 Å and half of the Mn–V pairs at 4.21 Å)", "energy_meV_per_magnetic_atom": -9.5}, {"order": "spins opposed in all of the V–V pairs at 4.20 Å and none of the Mn–V pairs at 4.21 Å", "energy_meV_per_magnetic_atom": -9.3}, {"order": "Mn opposed to V (spins opposed in none of the V–V pairs at 4.20 Å and all of the Mn–V pairs at 4.21 Å)", "energy_meV_per_magnetic_atom": -0.1}, {"order": "parallel spins", "energy_meV_per_magnetic_atom": 0}]}, "structure": {"cell": {"a": 5.951, "c": 7.289}, "sites": [["Tl", "1a", 0, 0, 0], ["Tl", "2d", "1/3", "2/3", 0.3316], ["Mn", "1b", 0, 0, 0.5], ["V", "2d", "1/3", "2/3", 0.835], ["F", "3e", 0.5, 0, 0], ["F", "6i", 0.1678, 0.8322, 0.6686]], "relaxed_in": "r²SCAN+U (U = 1.7 eV on Mn and 1 eV on V)", "starting_structure": "a calculated one from the Alexandria database"}, "ground_state": {"method": "r²SCAN+U", "program": "dft", "energy_above_hull_meV_per_atom": 1}, "notes_on_the_results": {"notes": ["By their coarse meshes of k-points, the list's energies can be several meV off.", "The magnetic order is undecided, since the lowest states are too close to rank with confidence. One of them has opposed spins and no net moment, and the values are for another. Spins are opposed in all of the V–V pairs at 4.19 Å and in half of the Mn–V pairs at 4.22 Å. The pairs that F bridges at over 140° are V–F–V at 4.19 Å (180°), all opposed; and Mn–F–V at 4.22 Å (180°), half opposed.", "No state is clearly lower than this one, of those found from nine collinear starts. The list's distances and energies, per Mn or V atom, are from rougher runs with fewer k-points, on the structure relaxed from parallel spins. With the two compared states relaxed and with the full k-points, this state lies 9.7 meV per Mn or V atom below parallel spins. In rougher runs, whose k-points may differ, another magnetic order lies only 0.2 meV per Mn or V atom above the one that is given, and has a gap in r²SCAN+U that is about 0.3 eV narrower. The list leaves out further states, from −6.3 up."]}}